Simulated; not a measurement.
{"formula": "Ba(OH)2", "space_group": "P2_1/c", "property": "band gap", "method": {"name": "HSE06, without phonons or spin–orbit coupling, but for the values that name the coupling", "program": "dft"}, "structure": {"cell": {"a": 6.774, "b": 7.875, "c": 11.023, "beta": 122.29}, "sites": [["Ba", "4e", 0.0362, 0.0508, 0.3186], ["Ba", "4e", 0.3551, 0.643, 0.6041], ["O", "4e", 0.1131, 0.1567, 0.105], ["O", "4e", 0.2654, 0.1378, 0.9148], ["O", "4e", 0.2963, 0.5078, 0.1199], ["O", "4e", 0.3101, 0.7017, 0.8394], ["H", "4e", 0.1825, 0.231, 0.6213], ["H", "4e", 0.1979, 0.1485, 0.9741], ["H", "4e", 0.4275, 0.0364, 0.6169], ["H", "4e", 0.457, 0.7408, 0.403]], "relaxed_in": "r²SCAN", "starting_structure": "a measured one, of the deuterated compound, from the Crystallography Open Database"}, "values": {"band_gap_eV": 6.33, "gap_type": "direct", "valence_top_at": "Γ", "conduction_bottom_at": "Γ", "least_direct_gap_eV": 6.33, "band_gap_with_spin_orbit_eV": 6.33}, "ground_state": {"method": "r²SCAN", "program": "dft", "energy_above_hull_meV_per_atom": 0, "band_gap_eV": 5.31, "magnetic_order": "none"}, "notes_on_the_results": {"notes": ["Spin–orbit coupling doesn't change the gap in r²SCAN on this structure, and so is taken not to change HSE06's."], "on_the_method": {"known_error": "In our tests on 19 crystals other than halides to which it gave over 6 eV, HSE06 missed the measured gap, mostly an edge of absorption, by 0.65 eV on average, and was usually too narrow."}}, "run_times": {"this_property": ["HSE06 single point with band energies (40 atoms, 12 k-points, bands at 6 k-points): 37 s on 16 vCPUs (AMD EPYC).", "r²SCAN+SOC single point with band energies (40 atoms, 24 k-points, with a search for the band edges over many further k-points): 32 s on 16 vCPUs (AMD EPYC).", "Together these used 18 vCPU-minutes.", "Of these, the runs added for a study of the band edges with spin–orbit coupling (methods run: r²SCAN+SOC) used 8.5 vCPU-minutes.", "A calculation may also rest on runs that weren't added for it."]}}